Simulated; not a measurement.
{"formula": "CsGeCl3", "space_group": "R3m", "property": "relaxed structure and ground state", "method": {"name": "MS2", "program": "VASP 6.6.1", "in_general": "The crystal is relaxed with density functional theory in VASP, a plane-wave PAW code, using MS2, a meta-GGA functional, with spin. DFT starts from a learned potential's guess (PET-MAD or PET-OMat) where that lies near the starting structure, and from the starting structure too where the guess goes far. A few collinear magnetic orders are tried wherever a moment survives, and the relaxation keeps the starting symmetry unless such an order lowers it. All this is at 0 K, for perfectly ordered crystals, without zero-point energy, spin–orbit coupling, a Hubbard U or long-range dispersion forces. VASP gives the energies, forces and stresses, and our own optimiser moves the atoms and the cell, with the stress corrected for the finite cutoff. In our tests, runs on one structure settled in states up to 0.17 eV per atom apart, and volumes were up to 8% too small."}, "values": {"volume_Å3_per_atom": 32.35, "density_g_per_cm3": 3.2, "formation_energy_eV_per_atom": -1.423, "band_gap_eV": 2.26, "least_direct_gap_eV": 2.26, "magnetic_order": "none"}, "structure": {"cell": {"a": 7.697, "c": 9.459}, "sites": [["Cs", "3a", 0, 0, 0], ["Ge", "3a", 0, 0, 0.4837], ["Cl", "9b", 0.1509, 0.8491, 0.3487]], "relaxed_in": "MS2", "starting_structure": "a calculated one from the Materials Project", "before_relaxation": {"space_group": "R3m", "cell": {"a": 7.694, "c": 9.535}, "sites": [["Cs", "3a", 0, 0, 0], ["Ge", "3a", 0, 0, 0.4829], ["Cl", "9b", 0.1506, 0.8494, 0.351]]}}, "notes_on_the_results": {"notes": ["Relaxed CsGeCl₃: space group R3m, 5 atoms in the primitive cell, 32.35 Å³ per atom, 3.20 g/cm³", "Neighbours: Cs has 12 Cl (9 at 3.86 and 3 at 3.87 Å) [CsCl₁₂ cuboctahedron]. Ge has 6 Cl (3 at 2.38 and 3 at 3.07 Å) [GeCl₃ trigonal pyramid]. Cl has 2 Ge at 2.38 and 3.07 Å (175° apart) and 4 Cs (3 at 3.86 and 1 at 3.87 Å).", "Formation energy: −1.423 eV per atom, from bcc Cs (space group Im-3m), Ge (space group Fd-3m) and Cl₂ molecules.", "Magnetism: no moments survive from a start with parallel spins.", "Band gap (MS2): 2.26 eV, direct, at the zone-boundary point k = (0, 0, 1.5). Here k is in the reciprocal axes of the conventional cell."]}, "run_times": {"this_calculation": ["VASP, MS2 single point, 2 runs (5 atoms): 1.7 min (32 k-points, spin-polarised, light settings) and 1.9 min (128 k-points) on 4 vCPUs.", "The learned potential PET-OMat, finite-difference Hessian to precondition DFT's relaxation (5 atoms): 8 s on 4 vCPUs (Intel Xeon).", "VASP, MS2 relaxation (5 atoms, 32 k-points, 3 steps): 2.6 min on 16 vCPUs (Intel Xeon).", "VASP, MS2 single point with band energies (5 atoms, 54 k-points, bands at 86 k-points): 5.6 min on 4 vCPUs (Intel Xeon).", "Together these used 80 vCPU-minutes."]}}